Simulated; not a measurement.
{"formula": "Cs3Cu8Se6", "space_group": "C2/m", "property": "plasma frequency and Fermi velocity", "method": {"name": "r²SCAN", "program": "The DFT code and BoltzTraP2 26.3.1", "known_error": "In our tests on 28 metals, its plasma frequencies missed the measured ones by 13% in the median and were mostly too high, most of all in the magnets Fe and FeSn, at 1.7 and 2.6 times the measured."}, "notes": ["BoltzTraP2 interpolated the bands from 1224 irreducible k-points. The sums over the Fermi surface are at 300 K, without spin–orbit coupling. The plasma frequency is Drude's, unscreened. All electrons are taken to have one mean free path λ, which isn't calculated. Correlations that make electrons heavier are left out."], "structure": {"cell": {"a": 19.136, "b": 4.021, "c": 10.502, "beta": 108.73}, "sites": [["Cs", "2a", 0, 0, 0], ["Cs", "4i", 0.192, 0, 0.3081], ["Cu", "4i", 0.0178, 0, 0.6341], ["Cu", "4i", 0.197, 0, 0.9114], ["Cu", "4i", 0.3962, 0, 0.2172], ["Cu", "4i", 0.425, 0, 0.4633], ["Se", "4i", 0.1487, 0, 0.6548], ["Se", "4i", 0.3352, 0, 0.9827], ["Se", "4i", 0.4664, 0, 0.7009]], "relaxed_in": "r²SCAN", "starting_structure": "a measured one from the Crystallography Open Database"}, "values": {"plasma_frequency_eV": 1.42, "rms_fermi_velocity_1e5_m_per_s": 2.29, "resistivity_times_mean_free_path_1e-16_ohm_m2": 59.3, "lowest_plasma_frequency_eV": 0.39, "highest_plasma_frequency_eV": 2.04, "resistivity_times_mean_free_path_along_best_axis_1e-16_ohm_m2": 30.8, "resistivity_times_mean_free_path_along_worst_axis_1e-16_ohm_m2": 580}, "ground_state": {"method": "r²SCAN", "program": "dft", "energy_above_hull_meV_per_atom": 17, "magnetic_order": "none"}, "notes_on_the_results": {"notes": ["The plasma frequency is 2.04 eV along b, 1.29 at 24° from [101] and 0.39 at 10° from [10−1], with a root mean square of 1.42. On their own k-mesh, these sums have 0.33 states per eV and atom at the Fermi level.", "The resistivity times λ is 30.8 × 10⁻¹⁶ Ω m² along b, 61.1 at 25° from [101] and 580 at 9° from [10−1], with a harmonic mean of 59.3."]}, "run_times": {"this_property": ["r²SCAN single point with band energies, 8 runs (17 atoms, 120 k-points): from 18 s (bands at 60 k-points) to 1.9 min (bands at 320 k-points) on 16 vCPUs (AMD EPYC), summing to 9.0 min.", "BoltzTraP2, band interpolation and Boltzmann transport, 4 runs (17 atoms, 6 bands): from 2 s (60 irreducible k-points) to 6 s (1,224 irreducible k-points) on 4 vCPUs (Intel Xeon), summing to 13 s.", "Together these used 2.4 vCPU-hours."]}}